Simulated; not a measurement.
{"formula": "Ba2GaAl7", "space_group": "P-4m2", "property": "orbital make-up of the electronic states", "method": {"name": "r²SCAN, with Löwdin's projections of the states", "program": "our DFT code", "known_error": "In our tests on 61 crystals, our DFT code and VASP agreed within 0.05 eV on a centre and 1 point on a share nine times in ten, but another choice of orbitals often changes a share by 10 to 60% of itself, and typically moves a centre by 0.1 eV, or by 0.3 for an early metal's d and 0.7 for a metal's p."}, "notes": ["Our DFT code projects the states on free atoms' orbitals, made orthogonal by Löwdin's method, and our own script averages over energy, so counts and shares are approximate.", "A shell's centre is the mean energy of the middle 80% of its filled states, over all its element's atoms, and its marks are the means around their 10% and 90% points. Its count includes its share of the bonds, so a formally empty shell has one too.", "Energies are from the Fermi level, and states are counted down to −17 eV. A shell may have gaps between its marks, so its centre is a mean and needn't be a level. Weight in a distant band can pull a mark far out, and the centre too.", "Densities of states are of both spins, and are converged to about 5%, except beside narrow peaks and in dips. Those at the Fermi level are averaged over about 0.1 eV, so beside a steep edge they take in its tail.", "The rest of the states lies in shells that aren't named, such as most elements' outer s, or in no orbital, as between the atoms. Most metals' empty p shells aren't projected on, so their neighbours' counts and shares take in part of that weight.", "The empty d shell of Ba is projected on for the shares, and not for the counts.", "The d shell of Ba is wide enough to take in part of the neighbours' states, so its weight at the Fermi level can be too high.", "These states are calculated without spin–orbit coupling, which would split Ba 5p."], "values": {"filled_shells": {"Ba 5p": {"electrons_per_atom": 5.9, "centre_eV": -13.65, "lower_mark_eV": -13.8, "upper_mark_eV": -12.4}, "Ga 4s": {"electrons_per_atom": 1.2, "centre_eV": -6.32, "lower_mark_eV": -8.8, "upper_mark_eV": -2.1}, "Ga 4p": {"electrons_per_atom": 2.3, "centre_eV": -3.09, "lower_mark_eV": -7.3, "upper_mark_eV": -0.8}, "Al 3p": {"electrons_per_atom": 2.3, "centre_eV": -2.94, "lower_mark_eV": -7.5, "upper_mark_eV": -0.8}}, "states_at_the_fermi_level_per_eV_per_atom": 0.22, "mean_states_per_eV_per_atom_in_ranges_from_the_fermi_level": {"−1.5 to 0 eV": 0.38, "−0.3 to 0 eV": 0.2, "0 to 0.3 eV": 0.25, "0 to 1.5 eV": 0.41}, "shares_at_the_fermi_level_percent": {"Al 3p": 55, "Ba 5d": 18, "Ga 4p": 7, "Ga 4s": 3, "the rest": 17}, "states_at_the_fermi_level_per_eV_per_atom_of_its_element": {"Ba 5d": 0.2, "Ga 4s": 0.069, "Ga 4p": 0.15, "Al 3p": 0.17}}, "structure": {"cell": {"a": 4.574, "c": 11.247}, "sites": [["Ba", "2g", 0, 0.5, 0.2479], ["Ga", "1a", 0, 0, 0], ["Al", "1b", 0.5, 0.5, 0], ["Al", "1c", 0.5, 0.5, 0.5], ["Al", "1d", 0, 0, 0.5], ["Al", "2g", 0, 0.5, 0.6319], ["Al", "2g", 0, 0.5, 0.872]], "relaxed_in": "r²SCAN", "starting_structure": "a calculated one from the Alexandria database"}, "ground_state": {"method": "r²SCAN", "program": "our DFT code", "energy_above_hull_meV_per_atom": 16, "magnetic_order": "none"}, "notes_on_the_results": {"notes": ["Within 1.5 eV of the Fermi level the density of states, per eV and atom and averaged over about 0.1 eV, is highest (0.64) at the lower end of that range. Within 1.5 eV of the Fermi level it is lowest (0.17) at −0.10 eV."]}, "run_times": {"this_property": ["Our DFT code, r²SCAN single point with density of states, 2 runs (10 atoms, 256 k-points, 1,176-point k-mesh for the density of states): 20 to 24 s each on 16 vCPUs (AMD EPYC).", "Of these, the runs added for the analysis of the shells (methods run: r²SCAN) used 6.4 vCPU-minutes.", "Of these, the runs added for the analysis of the Fermi level (methods run: r²SCAN) used 5.3 vCPU-minutes.", "A calculation may also rest on runs that weren't added for it."]}}